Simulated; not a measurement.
{"formula": "Ag3PuCl6", "space_group": "R-3", "property": "orbital make-up of the electronic states", "method": {"name": "r²SCAN+U (U = 1 eV on Pu), with Löwdin's projections of the states", "program": "dft", "known_error": "We haven't tested it with a U on an f shell, and without a U another choice of orbitals often changes a share by 10 to 60% of itself, and typically moves a centre by 0.1 eV, or by 0.3 for an early metal's d and 0.7 for a metal's p."}, "notes": ["The DFT code projects the states on free atoms' orbitals, made orthogonal by Löwdin's method, and our own script averages over energy, so counts and shares are approximate.", "A shell's centre is the mean energy of the middle 80% of its filled states, over all its element's atoms, and its marks are the means around their 10% and 90% points. Its count includes its share of the bonds, so a formally empty shell has one too.", "Energies are from the valence-band top, and states are counted down to −12 eV, or −17 for Pu 6d and Cl 3p. A shell may have gaps between its marks, so its centre is a mean and needn't be a level. Weight in a distant band can pull a mark far out, and the centre too.", "The U lowers the filled states of the shell that it acts on and raises the empty ones, so these figures depend on its size.", "In reality the 5f states of Pu are much changed by spin–orbit coupling and by correlation, which are left out, so their figures are only a rough guide.", "The shares of the highest filled and the lowest empty state are means over any states that are degenerate with them. Those within 0.3 eV can differ, since a flatter band nearby can outweigh that state.", "The rest of the states lies in shells that aren't named, such as most elements' outer s, or in no orbital, as between the atoms. Most metals' empty p shells aren't projected on, so their neighbours' counts and shares take in part of that weight.", "The d shell of Pu is wide enough to take in part of the neighbours' states, so its weight in the filled states can be too high.", "The remaining notes are on the crystal's structure and ground state.", "With spin–orbit coupling a gap in r²SCAN+U is usually too narrow, so it needn't be nearer the real one than the gap without.", "r²SCAN+U can choose the wrong magnetic order, or give one to a crystal that really has none."], "caution": "The crystal's structure or ground state is in some doubt; see the notes after the results.", "structure": {"cell": {"a": 6.861, "c": 19.324}, "sites": [["Ag", "3a", 0, 0, 0], ["Ag", "6c", 0, 0, 0.311], ["Pu", "3b", 0, 0, 0.5], ["Cl", "18f", 0.0139, 0.3212, 0.5875]], "relaxed_in": "r²SCAN+U (U = 1 eV on Pu)", "starting_structure": "a calculated one from the Alexandria database"}, "values": {"filled_shells": {"Ag 4d": {"electrons_per_atom": 9.9, "centre_eV": -2.05, "lower_mark_eV": -3.8, "upper_mark_eV": -0.8}, "Pu 6d": {"electrons_per_atom": 1.8, "centre_eV": null, "lower_mark_eV": null, "upper_mark_eV": -1.5}, "Pu 5f": {"electrons_per_atom": 5.3, "centre_eV": -0.68, "lower_mark_eV": -2.2, "upper_mark_eV": -0.1}, "Cl 3p": {"electrons_per_atom": 5.5, "centre_eV": -3.12, "lower_mark_eV": -4.4, "upper_mark_eV": -1.0}}, "shares_within_0.3_eV_of_the_valence_band_top_percent": {"Pu 5f": 84, "Cl 3p": 10, "Ag 4d": 5, "the rest": 1}, "shares_within_0.3_eV_of_the_conduction_band_bottom_percent": {"Pu 5f": 92, "Cl 3p": 6, "the rest": 2}, "shares_of_the_highest_filled_state_percent": {"Pu 5f": 71, "Cl 3p": 18, "Ag 4d": 10, "the rest": 1}, "shares_of_the_lowest_empty_state_percent": {"Pu 5f": 92, "Cl 3p": 4, "the rest": 4}, "other_spins_edge_below_the_valence_band_top_eV": 0.57, "other_spins_edge_above_the_conduction_band_bottom_eV": 1.04, "top_and_bottom_have_opposite_spins": false}, "ground_state": {"method": "r²SCAN+U", "program": "dft", "energy_above_hull_meV_per_atom": 31, "magnetic_order": "ferromagnetic", "kind_of_order_is_decided_in_this_method": false}, "notes_on_the_results": {"notes": ["Part of Pu 6d lies far down, among the s bands, which pull its lower mark down to −15.2 eV, and can pull its centre too, which comes out at −6.14 eV, so neither is given as a value.", "The remaining notes are on the crystal's structure and ground state.", "The ground state's moments on plutonium are the spins alone, without the orbital moments that spin–orbit coupling brings. The real moments on plutonium, and their order, may be quite different, or they may vanish.", "The magnetic order is undecided, since the lowest states are too close to rank with confidence.", "The gap depends on the order: in r²SCAN+U and on the same k-points, another state, with opposed spins and no net moment, has a gap that is 0.06 eV wider.", "An order of the f orbitals strains the crystal by up to 0.4%, which is averaged out in the structure that is given.", "The electrons with a U may settle in several states, and this is the lowest that a search found in this cell."]}, "run_times": {"this_property": ["r²SCAN+U single point with density of states (10 atoms, 100 k-points, 900-point k-mesh for the density of states, spin-polarised): 2.4 min on 16 vCPUs (Intel Xeon)."]}}